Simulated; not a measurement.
{"formula": "NaFe(SeO4)2", "space_group": "C2/m", "property": "Bader charges", "method": {"name": "r²SCAN+U (U = 2.5 eV on Fe), with Bader's analysis of the density", "program": "our DFT code", "known_error": "In our tests on over 100 crystals, our DFT code's and VASP's mean charges of an element differed by 0.01 e in the median, and by about 0.3 e at most, in perchlorates, where our DFT code's match a calculation with all the electrons."}, "notes": ["Sites are numbered by element in the order of the structure's list, and are given only where an element's atoms differ by 0.05 e or more.", "A Bader charge is not an oxidation state: in a salt it's usually smaller, and in an alloy it also counts how the atoms share the space.", "Our own script averages the atoms' charges, and gives any maximum of the density on a bond between two like atoms of a non-metal or metalloid to those atoms.", "The remaining notes are on the crystal's structure and ground state.", "In our tests on oxides, the gap in r²SCAN with a U missed measured ones by 0.5 eV on average, and was about as often too wide as too narrow.", "r²SCAN+U can choose the wrong magnetic order, or give one to a crystal that really has none."], "values": {"mean_charges_e": {"Na": 0.91, "Fe": 2.04, "Se": 3.0, "O": -1.12}, "charges_of_unlike_sites_e": {"O1": -1.12, "O2": -1.07, "O3": -1.15}, "mean_basin_volumes_Å3": {"Na": 9.0, "Fe": 7.5, "Se": 8.3, "O": 15.7}}, "structure": {"cell": {"a": 8.241, "b": 5.465, "c": 7.124, "beta": 91.63}, "sites": [["Na", "2a", 0, 0, 0], ["Fe", "2c", 0, 0, 0.5], ["Se", "4i", 0.3626, 0, 0.7251], ["O", "4i", 0.2374, 0, 0.54], ["O", "4i", 0.2804, 0, 0.9266], ["O", "8j", 0.0194, 0.2538, 0.2925]], "relaxed_in": "r²SCAN+U (U = 2.5 eV on Fe)", "starting_structure": "a measured one from the Crystallography Open Database"}, "ground_state": {"method": "r²SCAN+U", "program": "our DFT code", "energy_above_hull_meV_per_atom": 0, "magnetic_order": "antiferromagnetic"}, "run_times": {"this_property": ["Our DFT code, r²SCAN+U single point with Bader charges (24 atoms, 144 k-points, spin-polarised): 78 s on 16 vCPUs (AMD EPYC)."]}}